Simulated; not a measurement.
{"material": "amorphous SiO₂/largely crystalline HfO₂ with an oxide layer of 50% Bi and 50% Ge", "family": "dipole layers between amorphous silica and largely crystalline hafnia", "design": {"dopant": "Ge", "codopant": "Bi", "share": 50}, "added_cations_1e14_per_cm2": {"Bi": 3.63, "Ge": 3.63}, "method": "Learned potentials made this structure. NEP89 quenched the two films, and PET-MAD relaxed them, and then, with every mass set to 25 u, melted the middle of the stack at 5000 K, held it at 3200 K for 4.5 ps, cooled it to 1400 K in 9 ps and then to 100 K, and relaxed it. r²SCAN at 500 eV (PAW, Γ point, dipole correction) then relaxed it for up to 12 steps, towards 0.12 eV/Å. Atoms tagged 0 stayed where the potentials put them, and those tagged 2 moved as one body. The undoped stacks' and crystalline oxides' values were calculated beforehand in the DFT code, with the same PAW files. A threshold shift is the vacuum step of a blank, which is the same stack with a layer of HfO₂, less this stack's.", "check_against_measurements": "This method missed its check: for six elements, differences between mean shifts were 0.32 V off, where 0.25 was allowed and predicting no change gives 0.44. That supports a large change's direction, and not its size. The other quantities are unchecked. No measured shift was compared for Bi. No measured shift was compared for Ge.", "limits": "There is no silicon channel, gate metal or fixed charge, and the layer was put at the interface by hand. The potentials have no explicit long-range electrostatics. PET-MAD's energies favour large dipoles more than r²SCAN's do, so it probably exaggerates differences between layers. The slab's free faces can set its gap. The melt's height is fixed by an assumed volume for each oxide, which the added thickness mostly repeats.", "note": "This is one small glass. Its step scatters from glass to glass by 0.6 to 1.2 V, depending on the layer, so only the mean of many is a prediction. A state's shares are as the DFT code divides it among the atoms, and another division would give other shares.", "zero_of_the_shifts": "The blank only adds HfO₂ to HfO₂, which should shift nothing, yet its vacuum step lies 0.26 ± 0.05 V from that of the stack with no layer, for an unknown cause. So the zero of these shifts is unsure by about that much, and those from the blank were mostly more negative than the measured ones.", "threshold_shift_of_all_cells_V": {"mean": -0.493, "standard_error": 0.067, "cells": 128, "mean_from_the_stack_with_no_layer": -0.228}, "r2SCAN": {"vacuum_step_hafnia_less_silica_eV": -0.144, "slab_gap_eV": 3.084, "highest_filled_state_shares": {"O": 0.95, "Si": 0.0, "Hf": 0.04, "Ge": 0.0, "Bi": 0.01}, "lowest_empty_state_shares": {"O": 0.44, "Si": 0.02, "Hf": 0.01, "Ge": 0.01, "Bi": 0.52}, "threshold_shift_V": -1.71, "largest_force_left_eV_per_angstrom": 0.088, "dopants": {"Bi": {"effective_coordination_number": 3.11, "oxygen_bond_angstrom": 2.15, "share_of_its_oxygens_on_Si": 0.45, "share_of_its_oxygens_on_Hf": 0.27}, "Ge": {"effective_coordination_number": 4.52, "oxygen_bond_angstrom": 1.806, "share_of_its_oxygens_on_Si": 0.06, "share_of_its_oxygens_on_Hf": 0.69}}, "Si_O_Si_bridges": 43, "oxygens_on_one_Si": 10, "O_O_bonds": 0}, "structure_from_the_learned_potentials": {"cell_angstrom": [10.5, 10.5, 29.0], "elements": "O O O O O O O O O O Si O O Si O Si O Si Si Si O O Si O Si Si O O O O O O O O O Si Si Si Si O O O O Si Si Si Si O O O O O O Si O Si Si Si O Si Si O O O Si O O O O O O O Hf O O Hf O O O Hf Hf O Hf O Hf Hf Hf Hf O Hf O O Hf O O O Hf Hf Hf O O O O O O O O O O O O Hf Hf O Hf Hf O O O Hf O O Hf O O O O O Hf O O O O O O Hf O O Hf O O O O Hf O Ge O Bi O O Bi O O O Bi O Ge Ge O O O Ge O O O Bi", "tags": "0000001010011001100101110011100000010111111100110101001010111010101111111112112222111122112121221122222111122212112212111111212121221221221122221111111111111111111111", "positions_angstrom": [[5.554, 1.892, 6.04], [6.562, 4.452, 5.532], [10.26, 9.547, 7.478], [0.335, 1.472, 8.596], [4.855, 10.169, 7.405], [3.696, 0.195, 5.064], [0.284, 5.525, 12.546], [0.95, 10.071, 5.151], [2.347, 6.111, 14.777], [6.982, 8.707, 7.506], [5.445, 3.518, 6.334], [3.163, 8.314, 13.043], [1.171, 2.087, 11.229], [2.313, 3.588, 5.968], [0.058, 5.784, 7.743], [3.218, 7.491, 9.16], [1.853, 3.534, 16.342], [0.138, 5.9, 6.129], [1.889, 1.726, 8.2], [3.614, 9.276, 11.848], [4.656, 7.613, 8.31], [1.75, 7.94, 8.467], [0.845, 0.46, 14.371], [8.448, 5.339, 11.608], [2.177, 0.62, 5.524], [10.296, 10.442, 8.806], [5.918, 4.602, 12.375], [1.303, 3.635, 13.802], [6.682, 1.261, 10.614], [8.821, 9.131, 5.447], [3.919, 3.954, 5.876], [5.776, 3.847, 7.924], [0.394, 7.495, 5.779], [2.238, 0.575, 7.132], [6.264, 9.827, 5.264], [6.366, 10.214, 11.045], [7.304, 8.705, 5.892], [2.737, 1.673, 11.052], [0.968, 6.524, 8.923], [6.65, 7.137, 12.176], [8.652, 0.567, 8.955], [6.441, 5.62, 9.972], [3.482, 8.347, 10.499], [2.339, 2.964, 14.922], [7.601, 5.665, 5.974], [6.919, 4.729, 8.728], [8.087, 1.813, 9.881], [5.119, 9.942, 12.059], [7.612, 5.646, 7.597], [2.497, 5.98, 9.43], [9.173, 5.46, 5.528], [7.813, 3.36, 9.324], [2.057, 3.175, 7.515], [10.387, 9.056, 5.935], [0.171, 10.15, 10.364], [5.102, 0.3, 5.92], [6.814, 5.637, 11.564], [5.566, 8.991, 8.27], [10.436, 6.664, 10.19], [0.011, 0.97, 11.403], [9.744, 6.371, 11.64], [7.103, 7.134, 5.437], [3.766, 3.584, 14.385], [1.957, 2.213, 5.102], [7.697, 8.27, 12.751], [1.336, 4.87, 5.618], [5.968, 9.386, 9.744], [9.15, 1.837, 11.145], [3.66, 2.758, 11.756], [7.304, 8.638, 14.274], [2.927, 1.575, 9.43], [7.648, 9.605, 11.817], [1.516, 2.752, 18.57], [8.294, 2.422, 16.673], [8.28, 7.105, 20.216], [1.371, 7.235, 22.404], [6.364, 8.561, 17.685], [1.544, 4.251, 20.162], [8.371, 5.869, 23.88], [10.121, 4.57, 23.508], [4.873, 1.986, 22.407], [4.873, 5.866, 23.876], [8.428, 8.079, 18.426], [8.405, 1.579, 20.305], [0.909, 5.565, 16.652], [6.333, 9.533, 15.797], [6.619, 9.818, 23.506], [6.624, 4.573, 23.507], [6.67, 3.505, 14.849], [6.714, 0.549, 19.852], [6.62, 8.346, 22.114], [1.315, 6.924, 20.327], [1.37, 1.984, 22.408], [3.243, 8.796, 18.473], [1.37, 8.675, 23.929], [8.369, 0.617, 23.883], [2.688, 8.153, 15.05], [10.096, 0.23, 19.828], [10.119, 9.82, 23.507], [3.122, 3.096, 22.122], [10.121, 3.096, 22.12], [8.368, 8.676, 23.926], [4.874, 3.426, 23.933], [5.958, 0.963, 15.531], [10.136, 9.162, 18.377], [1.283, 9.501, 14.757], [3.379, 3.649, 18.604], [4.868, 0.617, 23.878], [10.121, 8.346, 22.117], [3.121, 8.347, 22.116], [2.163, 6.013, 18.235], [8.37, 7.234, 22.401], [3.254, 5.4, 19.751], [5.641, 3.767, 17.196], [4.87, 7.234, 22.402], [3.122, 4.57, 23.509], [1.21, 1.659, 20.263], [1.372, 5.865, 23.877], [4.526, 8.718, 15.596], [7.04, 5.447, 19.886], [1.402, 7.623, 16.551], [1.387, 9.638, 20.01], [1.316, 8.027, 18.596], [4.827, 7.009, 20.22], [8.372, 3.427, 23.933], [8.13, 9.661, 19.672], [10.118, 5.817, 21.921], [5.314, 4.37, 19.846], [8.371, 1.983, 22.408], [4.81, 1.733, 20.253], [1.37, 3.424, 23.936], [3.114, 0.568, 21.922], [7.36, 6.135, 17.971], [3.121, 5.819, 21.922], [10.117, 0.568, 21.923], [3.16, 0.085, 19.761], [4.871, 8.674, 23.93], [6.618, 0.568, 21.922], [10.366, 5.325, 19.768], [5.124, 9.673, 19.736], [1.368, 0.616, 23.881], [6.623, 5.818, 21.919], [6.624, 3.097, 22.119], [3.12, 9.821, 23.507], [4.598, 6.502, 17.83], [9.255, 0.967, 16.736], [9.857, 5.318, 15.377], [5.954, 5.77, 16.443], [2.193, 1.384, 14.608], [0.118, 0.453, 12.914], [2.524, 5.183, 12.91], [2.867, 1.202, 18.228], [8.596, 4.392, 20.034], [10.186, 1.172, 15.268], [5.418, 2.708, 13.203], [8.217, 10.046, 16.739], [6.582, 2.452, 16.306], [4.872, 8.1, 18.742], [9.2, 7.671, 12.446], [6.134, 1.675, 18.167], [10.081, 6.679, 18.186], [4.97, 2.923, 18.831], [10.362, 1.288, 18.07], [2.767, 0.147, 11.662], [0.139, 4.194, 18.042], [9.638, 4.023, 13.881]]}, "structure_after_r2SCAN": {"cell_angstrom": [10.5, 10.5, 29.0], "elements": "O O O O O O O O O O Si O O Si O Si O Si Si Si O O Si O Si Si O O O O O O O O O Si Si Si Si O O O O Si Si Si Si O O O O O O Si O Si Si Si O Si Si O O O Si O O O O O O O Hf O O Hf O O O Hf Hf O Hf O Hf Hf Hf Hf O Hf O O Hf O O O Hf Hf Hf O O O O O O O O O O O O Hf Hf O Hf Hf O O O Hf O O Hf O O O O O Hf O O O O O O Hf O O Hf O O O O Hf O Ge O Bi O O Bi O O O Bi O Ge Ge O O O Ge O O O Bi", "tags": "0000001010011001100101110011100000010111111100110101001010111010101111111112112222111122112121221122222111122212112212111111212121221221221122221111111111111111111111", "positions_angstrom": [[5.554, 1.892, 6.04], [6.562, 4.452, 5.532], [10.26, 9.547, 7.478], [0.335, 1.472, 8.596], [4.855, 10.169, 7.405], [3.696, 0.195, 5.064], [0.414, 5.477, 12.479], [0.95, 10.071, 5.151], [2.656, 6.065, 14.657], [6.982, 8.707, 7.506], [5.445, 3.518, 6.334], [3.311, 8.27, 12.951], [1.225, 2.086, 11.209], [2.313, 3.588, 5.968], [0.058, 5.784, 7.743], [3.214, 7.514, 9.132], [2.2, 3.394, 16.221], [0.138, 5.9, 6.129], [1.889, 1.726, 8.2], [3.69, 9.297, 11.794], [4.656, 7.613, 8.31], [1.756, 7.933, 8.411], [1.131, 0.418, 14.257], [8.519, 5.332, 11.607], [2.177, 0.62, 5.524], [10.296, 10.442, 8.806], [5.952, 4.688, 12.352], [1.566, 3.626, 13.729], [6.73, 1.272, 10.597], [8.821, 9.131, 5.447], [3.919, 3.954, 5.876], [5.776, 3.847, 7.924], [0.394, 7.495, 5.779], [2.238, 0.575, 7.132], [6.264, 9.827, 5.264], [6.435, 10.22, 11.02], [7.304, 8.705, 5.892], [2.799, 1.69, 11.027], [0.986, 6.525, 8.906], [6.768, 7.192, 12.116], [8.667, 0.559, 8.948], [6.488, 5.642, 9.962], [3.486, 8.424, 10.422], [2.639, 2.892, 14.768], [7.601, 5.665, 5.974], [6.919, 4.729, 8.728], [8.134, 1.817, 9.88], [5.191, 9.956, 12.024], [7.612, 5.646, 7.597], [2.515, 6.002, 9.431], [9.173, 5.46, 5.528], [7.834, 3.361, 9.32], [2.057, 3.175, 7.515], [10.387, 9.056, 5.935], [0.22, 10.132, 10.337], [5.102, 0.3, 5.92], [6.901, 5.678, 11.547], [5.566, 8.991, 8.27], [10.468, 6.664, 10.16], [0.085, 0.946, 11.386], [9.842, 6.327, 11.629], [7.103, 7.134, 5.437], [4.06, 3.551, 14.289], [1.957, 2.213, 5.102], [7.852, 8.289, 12.682], [1.336, 4.87, 5.618], [6.008, 9.403, 9.722], [9.212, 1.804, 11.134], [3.75, 2.776, 11.682], [7.541, 8.63, 14.22], [2.949, 1.569, 9.401], [7.745, 9.624, 11.754], [1.922, 2.603, 18.415], [8.673, 2.458, 16.475], [8.722, 6.943, 20.076], [1.816, 7.064, 22.253], [6.757, 8.437, 17.528], [1.959, 4.083, 20.006], [8.816, 5.698, 23.728], [10.566, 4.399, 23.357], [5.319, 1.815, 22.256], [5.319, 5.696, 23.725], [8.83, 7.924, 18.31], [8.838, 1.416, 20.146], [1.273, 5.443, 16.535], [6.613, 9.537, 15.733], [7.064, 9.648, 23.355], [7.069, 4.402, 23.356], [7.059, 3.461, 14.628], [7.137, 0.414, 19.698], [7.065, 8.175, 21.963], [1.784, 6.728, 20.176], [1.816, 1.813, 22.257], [3.643, 8.638, 18.364], [1.815, 8.504, 23.778], [8.814, 0.446, 23.732], [2.974, 8.118, 14.976], [10.505, 0.073, 19.682], [10.564, 9.65, 23.356], [3.567, 2.925, 21.971], [10.567, 2.925, 21.969], [8.813, 8.505, 23.775], [5.32, 3.255, 23.782], [6.264, 0.966, 15.364], [10.522, 9.026, 18.226], [1.554, 9.473, 14.705], [3.789, 3.487, 18.452], [5.313, 0.446, 23.727], [10.566, 8.175, 21.966], [3.566, 8.176, 21.965], [2.571, 5.857, 18.058], [8.816, 7.063, 22.25], [3.647, 5.249, 19.597], [6.027, 3.695, 17.027], [5.315, 7.064, 22.251], [3.568, 4.399, 23.358], [1.67, 1.475, 20.102], [1.817, 5.694, 23.726], [4.804, 8.734, 15.5], [7.443, 5.302, 19.738], [1.735, 7.529, 16.447], [1.787, 9.47, 19.877], [1.71, 7.886, 18.486], [5.284, 6.857, 20.073], [8.817, 3.256, 23.782], [8.523, 9.502, 19.535], [10.564, 5.646, 21.77], [5.735, 4.218, 19.692], [8.816, 1.813, 22.257], [5.23, 1.587, 20.095], [1.816, 3.253, 23.785], [3.559, 0.397, 21.771], [7.772, 6.024, 17.826], [3.566, 5.648, 21.771], [10.562, 0.397, 21.772], [3.553, -0.052, 19.613], [5.316, 8.504, 23.779], [7.064, 0.398, 21.771], [10.764, 5.159, 19.642], [5.543, 9.544, 19.582], [1.813, 0.445, 23.73], [7.068, 5.648, 21.768], [7.069, 2.926, 21.968], [3.565, 9.651, 23.356], [4.991, 6.385, 17.69], [9.596, 0.978, 16.622], [10.142, 5.258, 15.32], [6.347, 5.715, 16.304], [2.501, 1.332, 14.353], [0.26, 0.377, 12.871], [2.712, 5.172, 12.775], [3.258, 1.025, 18.051], [8.987, 4.238, 19.886], [10.581, 1.231, 15.196], [5.635, 2.722, 13.088], [8.526, 10.099, 16.612], [6.955, 2.426, 16.118], [5.285, 7.967, 18.618], [9.336, 7.668, 12.388], [6.559, 1.567, 17.997], [10.494, 6.533, 18.086], [5.383, 2.781, 18.676], [10.721, 1.19, 17.953], [2.836, 0.162, 11.629], [0.532, 4.054, 17.912], [9.861, 3.908, 13.89]]}, "run_times": ["melt and quench of 2 cells with the learned potential PET-MAD, 64 runs (166 atoms): 2,166 to 7,622 s each on 4 vCPUs (AMD EPYC, Intel Xeon).", "r²SCAN relaxation, 128 runs (166 atoms): 136 to 1,329 s each on 16 vCPUs (AMD EPYC, Intel Xeon).", "HSE06 single point, 4 runs (166 atoms): 404 to 640 s each on 16 vCPUs (AMD EPYC, Intel Xeon)."]}